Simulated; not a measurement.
{"formula": "SrPt", "space_group": "Cmcm", "property": "electric field gradients and quadrupole couplings", "method": {"name": "r²SCAN", "program": "dft", "known_error": "These runs use's own PAW data, which differ from the ground state's."}, "notes": ["The gradients are for atoms at rest. Vzz is the tensor's principal value of largest size. A coupling is the size of eQVzz/h, for the isotope's tabulated quadrupole moment Q (Stone, IAEA, INDC(NDS)-0833, 2021).", "Spin–orbit coupling is left out, which can move the gradients at and beside Pt. In our tests it moved some heavy elements' by next to nothing, and Bi's in Bi₂Se₃ by over half.", "We haven't compared a gradient at Pt with measurement, so the known error doesn't cover it."], "caution": "Some of these results are doubtful; see the notes after them.", "values": {"sites": {"Sr": {"Vzz_1e21_V_per_m2": -2.5, "asymmetry": 0.69, "isotope": "87Sr", "quadrupole_coupling_size_MHz": 18.4, "highest_NQR_line_MHz": 2.95}, "Pt": {"Vzz_1e21_V_per_m2": 20.2, "asymmetry": 0.43, "Vzz_axis": "along a"}}}, "structure": {"cell": {"a": 4.241, "b": 11.098, "c": 4.492}, "sites": [["Sr", "4c", 0, 0.1411, 0.25], ["Pt", "4c", 0, 0.429, 0.25]], "relaxed_in": "r²SCAN", "starting_structure": "a calculated one from the Alexandria database"}, "ground_state": {"method": "r²SCAN", "program": "dft", "energy_above_hull_meV_per_atom": 34, "magnetic_order": "none"}, "notes_on_the_results": {"notes": ["By Löwdin's projections in the DFT code, Pt's d orbitals hold 9.21 electrons, and dxy + dx²−y² − (dxz + dyz)/2 − dz² is −0.05, with z along the axis of Vzz. These counts move charge from anions to cations, so they compare only between sites with like neighbours, and to about 0.03 electron. A positive imbalance makes Vzz more positive, but uneven p orbitals, which aren't counted, often outweigh it.", "The gradient at Pt is what is left of large parts that cancel.", "At Sr, a coarser mesh of k-points may change the gradient by up to a quarter, or by 0.04 × 10²¹ V/m² where it is small.", "The remaining notes are on the crystal's structure and ground state.", "The crystal lies 34 meV per atom above another structure of this formula, one built by analogy with a form of BaPt, in space group P6_3/mmc."]}, "run_times": {"this_property": ["r²SCAN single point with electric field gradients (4 atoms, 9,600 k-points): 2.1 min on 4 vCPUs (Intel Xeon).", "r²SCAN single point with electric field gradients on a coarser k-mesh as a check (4 atoms, 3,900 k-points): 94 s on 4 vCPUs (Intel Xeon).", "r²SCAN single point (4 atoms, 1,944 k-points): 51 s on 4 vCPUs (Intel Xeon).", "Together these used 18 vCPU-minutes."]}}